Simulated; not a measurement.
{"formula": "Ca2VPt3Si4", "space_group": "P-4m2", "property": "magnetic ground state among collinear orders", "method": {"name": "r²SCAN", "program": "dft", "known_error": "On metals of V to Ni other than oxides and halides in our tests, it told rightly whether a magnet has a net moment or is an antiferromagnet in 82 of 96, made strong magnets' net moments 14% too large on average, and gave moments to 13 of 22 that have no magnetic order. Its competing phases and elements may have used any of our builds. Put on one zero, their energies agreed within 0.13 meV per atom in nine of ten, but about one magnetic run in fifty ended in another state."}, "notes": ["The moments are spins alone, and a site's is that within a sphere whose radius is about 0.4 of its atom's shortest bond.", "The values with spin–orbit coupling rest on a further run, with no atom moved and the spins started along c. All the others leave it out.", "Plain r²SCAN's moments in the antiferromagnetic metals that we tested were about right where the measured ones are large, but 1 to 2 μB too high where those are about 2 μB or less. Plain r²SCAN also gives moments, small or large, to many metals that have no magnetic order."], "caution": "Some of these results are doubtful; see the notes after them.", "values": {"magnetic_order": "antiferromagnetic", "kind_of_order_is_decided_in_this_method": true, "net_moment_μB_per_formula_unit": 0.0, "site_moments_μB": {"V": [1.86, -1.86]}, "with_spin_orbit": {"sizes_of_spin_moments_μB": {"V": 1.86}}, "without_it_on_the_same_k_points": {"sizes_of_spin_moments_μB": {"V": 1.87}}, "list_of_orders": [{"order": "the ground state's order (spins opposed in all of the V–V pairs at 4.15 Å and none at 10.17 Å)", "energy_meV_per_magnetic_atom": -21}, {"order": "spins opposed in half of the V–V pairs at 4.15 Å and none at 10.17 Å", "energy_meV_per_magnetic_atom": -14.3}, {"order": "spins opposed in all of the V–V pairs at 4.15 Å and half at 10.17 Å", "energy_meV_per_magnetic_atom": -11.8}, {"order": "spins opposed in all of the V–V pairs at 4.15 Å and all at 10.17 Å", "energy_meV_per_magnetic_atom": -11.2}, {"order": "parallel spins", "energy_meV_per_magnetic_atom": 0}]}, "structure": {"cell": {"a": 4.147, "c": 10.186}, "sites": [["Ca", "2g", 0, 0.5, 0.2529], ["V", "1a", 0, 0, 0], ["Pt", "1b", 0.5, 0.5, 0], ["Pt", "2g", 0, 0.5, 0.6236], ["Si", "1c", 0.5, 0.5, 0.5], ["Si", "1d", 0, 0, 0.5], ["Si", "2g", 0, 0.5, 0.8647]], "relaxed_in": "r²SCAN", "starting_structure": "a calculated one from the Alexandria database"}, "ground_state": {"method": "r²SCAN", "program": "dft", "energy_above_hull_meV_per_atom": 43}, "notes_on_the_results": {"notes": ["By their coarse meshes of k-points, the list's energies can be several meV off.", "Spins are opposed in all of the V–V pairs at 4.15 Å and in none at 5.86 Å. The spins form alternating (110) layers, 2.9 Å apart.", "This is the lowest state found from eight collinear starts. The list's distances and energies, per V, are from rougher runs with fewer k-points, on the structure relaxed from parallel spins. With the two compared states relaxed and with the full k-points, this state lies 25 meV per V below parallel spins. The list leaves out further states, from +8.7 up.", "By our own fit to the orders' energies, the couplings compete. So a non-collinear order, which this search leaves out, may be lower."]}}